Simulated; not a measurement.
{"formula": "Sr2InIrO6", "space_group": "C2/m", "property": "effective masses", "method": {"name": "r²SCAN without spin–orbit coupling or phonons, as the bare bands' conductivity masses, averaged over each edge's carriers at 300 K", "program": "The DFT code and BoltzTraP2 26.3.1", "known_error": "We have no test on magnets or on bands as narrow as its electrons' and holes', whose masses depend strongly on the functional, and whose real carriers often hop as small polarons."}, "notes": ["A carrier's mass is the harmonic mean over directions.", "The distance to the next band is the least at one k-point, among the states within 0.1 eV of the edge.", "The masses are averaged over magnetic domains.", "Spin–orbit coupling on its heavy atoms can change the masses markedly.", "The moments are held in their order, which a real crystal may have lost at 300 K. Another order, even of nearly the same energy, can halve or double a heavy mass.", "The magnetic cell is 4 times as large as the crystal's primitive cell. That folds the bands, so the next band can be the same one, brought from another wavevector.", "The remaining notes are on the crystal's structure and ground state.", "The magnetic orders were compared without spin–orbit coupling, which is strong on Ir, and can change which is lowest.", "r²SCAN can choose the wrong magnetic order, or give one to a crystal that really has none."], "caution": "Some of these results are doubtful; see the notes after them.", "values": {"electron_mass_mₑ": 7.1, "electron_masses_by_direction_mₑ": {"at 10° from the normal to the ab plane": 5.2, "along b": 8.7, "at 10° from a": 8.7}, "electron_density_of_states_mass_mₑ": 6.6, "effective_density_of_conduction_states_at_300_K_per_cm3": 4.2e+20, "distance_to_the_next_conduction_band_of_its_spin_eV": 0.0, "hole_mass_mₑ": 5.0, "hole_masses_by_direction_mₑ": {"at 23° from the normal to the ab plane": 3.2, "at 3° from [10−1]": 5.8, "along b": 8.8}, "hole_density_of_states_mass_mₑ": 5.6, "effective_density_of_valence_states_at_300_K_per_cm3": 3.3e+20, "distance_to_the_next_valence_band_of_its_spin_eV": 0.04}, "structure": {"cell": {"a": 9.835, "b": 5.653, "c": 5.772, "beta": 125.06}, "sites": [["Sr", "4i", 0.2481, 0, 0.7414], ["In", "2a", 0, 0, 0], ["Ir", "2d", 0, 0.5, 0.5], ["O", "4i", 0.2595, 0, 0.1804], ["O", "8j", 0.044, 0.2583, 0.3083]], "relaxed_in": "r²SCAN", "starting_structure": "a calculated one, made by putting other elements into a structure from the Materials Project or the Crystallography Open Database and relaxing it with the learned potential PET-OMat"}, "ground_state": {"method": "r²SCAN", "program": "dft", "energy_above_hull_meV_per_atom": 11, "magnetic_order": "antiferromagnetic"}, "notes_on_the_results": {"notes": ["The gap of these bands, 0.18 eV, is well under HSE06's, 1.39, but HSE06 can overstate the gaps of such compounds, so either may be the nearer.", "The real crystal may be a metal, without these band edges.", "The remaining notes are on the crystal's structure and ground state.", "In its magnetic order, a distortion strains the crystal by up to 0.6% and shifts atoms by up to 0.04 Å, which is averaged out in the structure that is given.", "The ground state's band edges weren't searched for again with spin–orbit coupling, so its gap with that may be too wide.", "Without a U, the gap in r²SCAN of a compound with moments on an open d shell can be several times too narrow.", "By the formula's charges, its Ir has four 5d electrons, and in an octahedron spin–orbit coupling usually leaves such an ion with no moment (J = 0). So the real crystal may well have no moments on Ir, and no order of them. In our tests K₂OsBr₆ and Ba₂YIrO₆ kept their moments even with the coupling, though both are really non-magnetic (Warzanowski et al., doi:10.1103/PhysRevB.108.125120, 2023; and Hammerath et al., arXiv:1707.06027, 2017)."]}, "run_times": {"this_property": ["r²SCAN single point with band energies, 6 runs (40 atoms, 96 k-points, spin-polarised): from 46 s (bands at 1 k-point) to 3.8 min (bands at 320 k-points) on 16 vCPUs (AMD EPYC), summing to 14 min.", "BoltzTraP2, band interpolation and Boltzmann transport (40 atoms, 14 bands, 366 irreducible k-points): 6 s on 4 vCPUs (Intel Xeon).", "Together these used 3.7 vCPU-hours."]}}